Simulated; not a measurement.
{"formula": "Ni2TiGe", "space_group": "Fm-3m", "property": "relaxed structure and formation energy", "method": {"name": "r²SCAN", "program": "dft", "known_error": "On alloys and other crystals with few anions or none in our tests, it missed measured formation enthalpies by 0.05 eV per atom and volumes by 1.5% on average. Its competing phases and elements may have used any of our builds. Put on one zero, their energies agreed within 0.13 meV per atom in nine of ten, but about one magnetic run in fifty ended in another state."}, "notes": ["A learned potential took the relaxation's first steps, and DFT finished it. No distortion of lower symmetry was looked for, except any that an order of spins or orbitals brings, so the crystal may be unstable against one.", "The hull is built from a list of measured and predicted phases of these elements, in the same method. Most of those were relaxed by a learned potential and then loosely by DFT, which in a few left the potential's cell as it was.", "In our tests the cohesive energies of 22 transition metals missed by 0.4 eV per atom on average, and a compound carries its elements' errors in proportion.", "The states at the Fermi level are averaged over about 0.1 eV.", "Our list of phases has no other structure of this formula, so none was compared."], "values": {"formation_energy_eV_per_atom": -0.5, "energy_above_hull_meV_per_atom": 91, "cohesive_energy_eV_per_atom": 4.97, "band_gap_eV": 0.0, "states_at_fermi_level_per_eV_per_atom": 0.53, "unenhanced_sommerfeld_coefficient_mJ_per_K2_per_mol_of_atoms": 1.25, "density_g_per_cm3": 7.98, "volume_Å3_per_atom": 12.37, "magnetic_order": "none", "dimensions_of_bonding": 3, "is_polar": false, "nearest_neighbours_Å": {"Ni–Ge": 2.52, "Ni–Ti": 2.52}, "neighbours": {"Ni": "4 Ti at 2.52 Å, 4 Ge at 2.52 Å and 6 Ni at 2.91 Å", "Ti": "8 Ni at 2.52 Å and 6 Ge at 2.91 Å", "Ge": "8 Ni at 2.52 Å and 6 Ti at 2.91 Å"}, "lowest_mixture_of_other_formulas": [{"formula": "TiNiGe", "space_group": "F-43m", "share_of_atoms": 0.6, "formation_energy_eV_per_atom": -0.749, "structure_is_by_analogy": true}, {"formula": "Ni3Ge", "space_group": "Pm-3m", "share_of_atoms": 0.2, "formation_energy_eV_per_atom": -0.244, "structure_is_from": "the Materials Project"}, {"formula": "TiNi3", "space_group": "P6_3/mmc", "share_of_atoms": 0.2, "formation_energy_eV_per_atom": -0.465, "structure_is_from": "the Materials Project"}], "energy_above_that_mixture_meV_per_atom": 91}, "structure": {"cell": {"a": 5.828}, "sites": [["Ni", "8c", 0.25, 0.25, 0.25], ["Ti", "4a", 0, 0, 0], ["Ge", "4b", 0.5, 0.5, 0.5]], "relaxed_in": "r²SCAN", "before_relaxation": {"source": "a calculated one from the Alexandria database", "space_group": "Fm-3m", "cell": {"a": 5.885}, "sites": [["Ni", "8c", 0.25, 0.25, 0.25], ["Ti", "4a", 0, 0, 0], ["Ge", "4b", 0.5, 0.5, 0.5]]}}, "notes_on_the_results": {"notes": ["The formation energy is relative to ferromagnetic fcc Ni, ω-Ti (lower in r²SCAN than its usual form) and diamond Ge.", "The relaxed crystal is itself among the listed phases, one built by analogy with a form of Fe₂TiGe.", "No lower state came from starting with parallel or opposed spins."]}, "run_times": {"relaxation_and_ground_state": ["The learned potential PET-OMat, first guess at the structure, which DFT may not use (4 atoms): 10 s on 4 vCPUs (AMD EPYC).", "r²SCAN single point, 8 runs: from 5 s (4 atoms, 9×9×9 k-mesh, light settings) to 21 s (8 atoms, 432 k-points, spin-polarised, light settings) on 4 vCPUs (Intel Xeon), summing to 79 s.", "r²SCAN relaxation, 2 runs (4 atoms): 9 s (9×9×9 k-mesh, 5 steps) and 12 s (16×16×16 k-mesh, 2 steps) on 4 vCPUs (Intel Xeon).", "r²SCAN single point with band energies (4 atoms, 1,024 k-points, bands at 145 k-points): 8 s on 4 vCPUs (Intel Xeon).", "Together these used 7.9 vCPU-minutes."]}}